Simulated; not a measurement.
{"formula": "Mg2PdSn2", "space_group": "I4_1/amd", "property": "orbital make-up of the electronic states", "method": {"name": "r²SCAN, with Löwdin's projections of the states", "program": "our DFT code", "known_error": "In our tests on 61 crystals, our DFT code and VASP agreed within 0.05 eV on a centre and 1 point on a share nine times in ten, but another choice of orbitals often changes a share by 10 to 60% of itself, and typically moves a centre by 0.1 eV, or by 0.3 for an early metal's d and 0.7 for a metal's p."}, "notes": ["Our DFT code projects the states on free atoms' orbitals, made orthogonal by Löwdin's method, and our own script averages over energy, so counts and shares are approximate.", "A shell's centre is the mean energy of the middle 80% of its filled states, over all its element's atoms, and its marks are the means around their 10% and 90% points. Its count includes its share of the bonds, so a formally empty shell has one too.", "Energies are from the Fermi level, and states are counted down to −12 eV, or −17 for Sn 5s and Sn 5p. A shell may have gaps between its marks, so its centre is a mean and needn't be a level. Weight in a distant band can pull a mark far out, and the centre too.", "Densities of states are of both spins, and are converged to about 5%, except beside narrow peaks and in dips. Those at the Fermi level are averaged over about 0.1 eV, so beside a steep edge they take in its tail.", "The rest of the states lies in shells that aren't named, such as most elements' outer s, or in no orbital, as between the atoms. Most metals' empty p shells aren't projected on, so their neighbours' counts and shares take in part of that weight.", "These states are calculated without spin–orbit coupling, which would split Sn 5p.", "The remaining notes are on the crystal's structure and ground state.", "r²SCAN puts grey tin, the reference for Sn, about 0.1 eV per atom too far below white tin, the metal (against the real difference in Mehl et al., arXiv:2010.07168). So a metal's formation energy can be about 0.1 eV too high for each Sn atom, as our fit to measured intermetallics also finds, with a wide scatter. That changes its energy above the hull only where elemental Sn is a competing phase."], "caution": "The crystal's structure or ground state is in some doubt; see the notes after the results.", "values": {"filled_shells": {"Pd 4d": {"electrons_per_atom": 9.5, "centre_eV": -4.02, "lower_mark_eV": -5.1, "upper_mark_eV": -2.7}, "Sn 5s": {"electrons_per_atom": 1.6, "centre_eV": -7.97, "lower_mark_eV": -10.2, "upper_mark_eV": -2.8}, "Sn 5p": {"electrons_per_atom": 3.4, "centre_eV": -3.44, "lower_mark_eV": -6.7, "upper_mark_eV": -1.0}}, "states_at_the_fermi_level_per_eV_per_atom": 0.2, "mean_states_per_eV_per_atom_in_ranges_from_the_fermi_level": {"−1.5 to 0 eV": 0.25, "−0.3 to 0 eV": 0.2, "0 to 0.3 eV": 0.21, "0 to 1.5 eV": 0.37}, "shares_at_the_fermi_level_percent": {"Sn 5p": 52, "Sn 5s": 10, "Pd 4d": 6, "the rest": 32}, "states_at_the_fermi_level_per_eV_per_atom_of_its_element": {"Pd 4d": 0.06, "Sn 5s": 0.051, "Sn 5p": 0.25}}, "structure": {"origin_choice": 2, "cell": {"a": 4.672, "c": 19.658}, "sites": [["Mg", "8e", 0, 0.25, 0.0527], ["Pd", "4a", 0, 0.75, 0.125], ["Sn", "8e", 0, 0.25, 0.2009]], "relaxed_in": "r²SCAN", "starting_structure": "a guess, made by putting other elements into another crystal's structure, and relaxing or resizing it with learned potentials"}, "ground_state": {"method": "r²SCAN", "program": "our DFT code", "energy_above_hull_meV_per_atom": 19, "magnetic_order": "none"}, "notes_on_the_results": {"notes": ["Within 1.5 eV of the Fermi level the density of states, per eV and atom and averaged over about 0.1 eV, is highest (0.48) at +0.70 eV. Within 1.5 eV of the Fermi level it is lowest (0.18) at +0.10 eV.", "The remaining notes are on the crystal's structure and ground state.", "Learned potentials relaxed some other structures of this formula and put them higher, and DFT didn't calculate them, so one may still be lower."]}, "run_times": {"this_property": ["Our DFT code, r²SCAN single point with density of states (10 atoms, 8×8×8 k-mesh, 15×15×15 k-mesh for the density of states): 28 s on 16 vCPUs (AMD EPYC)."]}}